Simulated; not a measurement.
{"formula": "Rb2NiPu3O12", "space_group": "R-3m", "property": "magnetic ground state among collinear orders", "method": {"name": "r²SCAN", "program": "dft", "known_error": "On compounds of Ce, Yb and the actinides in our tests, it told rightly whether a magnet has a net moment or is an antiferromagnet in 29 of 41, and gave moments to 30 of 43 that have no magnetic order."}, "notes": ["The moments are spins alone, and a site's is that within a sphere whose radius is about 0.4 of its atom's shortest bond.", "A label such as O1 counts that element's sites, in the structure's order.", "The values with spin–orbit coupling rest on a further run, with no atom moved and the spins started along c. All the others leave it out. A small change in an actinide's spin doesn't show that the coupling matters little.", "A partly filled 5f shell has several states in r²SCAN, and a calculation can end in one that is up to 0.1 eV per atom above the lowest, with another gap and another ranking of the magnetic orders.", "The moments on plutonium are the spins alone, without the orbital moment, which opposes the spin and is usually as large or larger. The real moments on plutonium, and their order, may be quite different, or they may vanish.", "r²SCAN puts the filled 5f levels of plutonium too high and the empty ones too low, so the real gap may be much wider than r²SCAN's, as it was by 1.5 to 2 eV in our tests of three dioxides.", "With spin–orbit coupling a gap in r²SCAN is usually too narrow, so it needn't be nearer the real one than the gap without."], "caution": "Some of these results are doubtful; see the notes after them.", "values": {"magnetic_order": "ferromagnetic", "kind_of_order_is_decided_in_this_method": true, "net_moment_μB_per_formula_unit": 6.0, "magnetisation_T": 0.23, "site_moments_μB": {"Ni": 1.51, "Pu": [1.8, 1.2], "O1": [-0.04, -0.08], "O2": -0.1}, "with_spin_orbit": {"sizes_of_spin_moments_μB": {"Ni": 1.51, "Pu": {"from": 1.13, "to": 1.67}}, "net_spin_moment_μB_per_formula_unit": 5.83}, "without_it_on_the_same_k_points": {"sizes_of_spin_moments_μB": {"Ni": 1.51, "Pu": {"from": 1.2, "to": 1.8}}, "net_spin_moment_μB_per_formula_unit": 6.0}, "list_of_orders_from_another_structure_or_filling": [{"order": "parallel spins", "energy_meV_per_magnetic_atom": 0}, {"order": "spins opposed in 1/3 of the Ni–Pu pairs at 3.63 Å, 2/3 of the Pu–Pu pairs at 3.89 Å and 2/3 at 6.13 Å", "energy_meV_per_magnetic_atom": 15.3}, {"order": "spins opposed in 1/6 of the Ni–Pu pairs at 3.63 Å, 1/3 of the Pu–Pu pairs at 3.89 Å and 1/3 at 6.13 Å", "energy_meV_per_magnetic_atom": 22}, {"order": "Ni opposed to Pu (spins opposed in all of the Ni–Pu pairs at 3.63 Å, none of the Pu–Pu pairs at 3.89 Å and none at 6.13 Å)", "energy_meV_per_magnetic_atom": 49}]}, "structure": {"cell": {"a": 7.774, "c": 17.101}, "sites": [["Rb", "6c", 0, 0, 0.373], ["Ni", "3a", 0, 0, 0], ["Pu", "9d", 0.5, 0, 0.5], ["O", "18h", 0.1236, 0.8764, 0.9364], ["O", "18h", 0.1304, 0.8696, 0.1966]], "relaxed_in": "r²SCAN", "starting_structure": "a calculated one from the Alexandria database"}, "ground_state": {"method": "r²SCAN", "program": "dft", "energy_above_hull_meV_per_atom": 67}, "notes_on_the_results": {"notes": ["By their coarse meshes of k-points, the list's energies can be several meV off.", "The runs in the list of orders had another structure, spin state or filling of the orbitals than the ground state, so their energies don't measure the coupling of its spins.", "The pairs that O bridges at over 140° are Ni–O–Pu at 3.63 Å (141°).", "This is the lowest state found from eight collinear starts. The list's distances and energies, per Ni or Pu atom, are from rougher runs with fewer k-points, on the structure to which parallel spins first relaxed. With the two compared states relaxed and with the full k-points, the best other state (spins opposed in 1/3 of the Ni–Pu pairs at 3.63 Å, 2/3 of Pu–Pu at 3.89 Å and 1/3 at 6.13 Å) lies 13.7 meV per Ni or Pu atom higher. The list leaves out further states, from +26 up. In the list, the state at +22 is a metal.", "Parallel spins gain 30 meV per Ni or Pu atom by a distortion that changes the crystal's symmetry, to which an opposed order led, and the comparison allows for that. Much of that gain may come from another filling of the f orbitals, and not from the atoms' moves.", "A distortion to a lower symmetry strains the crystal by up to 1.3% and shifts atoms by up to 0.08 Å, which is averaged out in the structure that is given. Before that averaging, 2/3 of Pu has 6 O (2 at 1.87, 2 at 2.03 and 2 at 2.11 Å) and 1/3 has 6 O (2 at 1.84 and 4 at 2.19 Å); Ni has 6 O (4 at 1.98 and 2 at 2.01 Å)."]}}